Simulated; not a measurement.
{"formula": "Ti3GeC2", "space_group": "P6_3/mmc", "property": "the optical frequencies, with the atoms that move in each", "method": {"name": "lattice dynamics at Γ, starting from the crystal as relaxed in vdW-DF3-opt2", "program": "VASP 6.6.1", "run_in": "vdW-DF3-opt2", "as_run": ["VASP calculated the vibrations at Γ from displacements in vdW-DF3-opt2, for the relaxed crystal."], "in_general": "The harmonic frequencies at the zone centre of the primitive cell are calculated in the ground state's own method and magnetic order, for a metal or an insulator. They leave out the longitudinal shift, anharmonicity and the rest of the zone, so they can't show that a crystal is stable. Against 15 or more crystals' measurements, r²SCAN's and HSE06's highest frequency was typically 2 or 3% off, more if soft. Our DFT code gives the force constants, or VASP the forces on displaced atoms, from which our own scripts take them. The scripts impose the crystal's symmetry and the acoustic sum rule, and find the modes."}, "notes": ["VASP calculated the vibrations at Γ from displacements in vdW-DF3-opt2, for the relaxed crystal."], "values": {"lowest_optical_vibration_at_Γ_in_cm⁻¹": 85, "highest_vibration_at_Γ_without_the_longitudinal_shift_in_cm⁻¹": 669}, "structure": {"cell": {"a": 3.081, "c": 17.75}, "sites": [["Ti", "2a", 0, 0, 0], ["Ti", "4f", "1/3", "2/3", 0.1328], ["Ge", "2b", 0, 0, 0.25], ["C", "4f", "1/3", "2/3", 0.5717]], "relaxed_in": "vdW-DF3-opt2", "starting_structure": "a calculated one from the Materials Project"}, "notes_on_the_results": {"notes": ["Optical vibrations at Γ in cm⁻¹, each with the element that has the largest share of its kinetic energy: 85 (×2, 86% Ti), 90 (×2, 89% Ge), 124 (×2, 69% Ge), 130 (86% Ti), 154 (74% Ge), 185 (×2, 83% Ti), 185 (×2, 93% Ti), 239 (66% Ge), 272 (94% Ti), 276 (×2, 99% Ti), 277 (×2, 100% Ti), 300 (71% Ti), 399 (98% Ti), 408 (94% Ti), 566 (84% C), 570 (84% C), 620 (×2, 93% C), 622 (×2, 93% C), 622 (×2, 86% C), 623 (×2, 86% C), 662 (94% C), 669 (94% C).", "Each element's frequency in cm⁻¹, if one of its atoms moved in every primitive cell, all in step, with the other atoms held, as a root mean square over sites and directions: Ti 280, Ge 146 and C 589. That leaves out the forces between an atom and its own copies, the nearest 3.1 Å away, so an atom that moved alone could be far faster. The root mean square of all the frequencies at Γ, with the three acoustic ones as zero, is 398 cm⁻¹."]}, "run_times": {"this_calculation": ["VASP, vdW-DF3-opt2 forces in one displaced cell for Γ phonons, 7 runs (12 atoms, 768 k-points): 3.7 to 12 min each on 16 vCPUs (AMD EPYC), summing to 54 min."]}}